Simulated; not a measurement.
{"formula": "Fr2PoBr2Cl4", "space_group": "I4/mmm", "property": "effective masses", "method": {"name": "r²SCAN+rVV10 without spin–orbit coupling or phonons, as the bare bands' conductivity masses, averaged over each edge's carriers at 300 K", "program": "The DFT code and BoltzTraP2 26.3.1", "known_error": "Without spin–orbit coupling, masses in compounds of Tl, Pb, Bi, Po or At can be far off, and in our tests on two lead chalcogenides were about four times the measured ones or more."}, "notes": ["A carrier's mass is the harmonic mean over directions.", "The distance to the next band is the least at one k-point, among the states within 0.1 eV of the edge.", "Spin–orbit coupling on its heavy atoms can change the masses markedly.", "Coordinates of k are in the reciprocal axes of the conventional cell.", "The remaining notes are on the crystal's structure and ground state.", "Nearly all the compounds of Fr and Po from which the hull is built are copies of like elements' compounds, so a missing competing phase is likelier than usual.", "Without spin–orbit coupling, the gap in r²SCAN+rVV10 of a compound of Pb, Bi or Po can be far wider than the real one, as it is in PbTe and Bi₂Te₃.", "With spin–orbit coupling a gap in r²SCAN+rVV10 is usually too narrow, so it needn't be nearer the real one than the gap without."], "caution": "Some of these results are doubtful; see the notes after them.", "values": {"electron_mass_mₑ": 0.6, "electron_masses_by_direction_mₑ": {"in the ab plane": 0.74, "along c": 0.43}, "electron_density_of_states_mass_mₑ": 1.6, "effective_density_of_conduction_states_at_300_K_per_cm3": 4.9e+19, "conduction_bottom_at": "zone-boundary point k = (0.5, 0, 0.5)", "distance_to_the_next_conduction_band_eV": 0.75, "hole_mass_mₑ": 1.7, "hole_masses_by_direction_mₑ": {"in the ab plane": 2.9, "along c": 0.92}, "hole_density_of_states_mass_mₑ": 2.1, "effective_density_of_valence_states_at_300_K_per_cm3": 7.7e+19, "valence_top_at": "zone-boundary point k = (0, 0, 1)", "distance_to_the_next_valence_band_eV": 0.53}, "structure": {"cell": {"a": 7.667, "c": 10.544}, "sites": [["Fr", "4d", 0, 0.5, 0.25], ["Po", "2a", 0, 0, 0], ["Br", "4e", 0, 0, 0.262], ["Cl", "8h", 0.2411, 0.2411, 0]], "relaxed_in": "r²SCAN+rVV10", "starting_structure": "a guess, made by putting other elements into another crystal's structure, with its cell estimated from like compounds, by learned potentials and a fit to DFT's volumes"}, "ground_state": {"method": "r²SCAN+rVV10", "program": "dft", "energy_above_hull_meV_per_atom": 3, "magnetic_order": "none"}, "notes_on_the_results": {"notes": ["With spin–orbit coupling the conduction bottom is at Γ, so the electrons' masses may differ from these."]}, "run_times": {"this_property": ["r²SCAN+rVV10 single point with band energies, 2 runs (9 atoms, 3×3×3 k-mesh): 16 s (bands at 27 k-points) and 21 s (bands at 40 k-points) on 4 vCPUs (Intel Xeon).", "r²SCAN+rVV10 single point with band energies, 4 runs (9 atoms, 3×3×3 k-mesh): from 17 s (bands at 162 k-points) to 30 s (bands at 320 k-points) on 16 vCPUs (Intel Xeon), summing to 97 s.", "BoltzTraP2, band interpolation and Boltzmann transport (9 atoms, 5 bands, 443 irreducible k-points): 12 s on 4 vCPUs (Intel Xeon).", "Together these used 29 vCPU-minutes."]}}